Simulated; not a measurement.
{"reaction": "TeH(OMe) → TeH2 + HCHO", "what": "β-Hydride elimination from OMe in hydrido(methoxo)tellurium, in the gas", "ligands": {"OMe": "methoxo"}, "about": "Each species is calculated as one uncharged molecule in vacuum, in its lowest form found, whatever its form in a real solid, liquid or vapour. Molecules are chosen to fill series, and some have never been made.", "series": ["β-Hydride elimination from OMe in MH(OMe), in the gas", "β-Hydride elimination from X in TeHX, in the gas"], "method": {"program": "The DFT code, in Gaussian basis sets, with all electrons and scalar relativity (X2C).", "structures": "Shapes, conformers and spins were searched with the learned potential OrbMol-v2. The lowest few of each spin were then relaxed in PBE0-D3(BJ), which also gave the harmonic vibrations. That used x2c-TZVPPall on C and H, and the energies' basis on other atoms.", "energies": "Single points on those structures, each with a search for lower electronic states, in x2c-TZVPPall (quadruple zeta from K on) with added diffuse functions, and with no counterpoise correction. Open shells are unrestricted, and so is a singlet where that lowers it. Each species has the spin that is lowest in ωB97M-V, which is the main method. ωB97M(2) is a double hybrid.", "CCSD(T)": "On restricted Hartree–Fock orbitals, in x2c-TZVPPall, plus MP2's change on going to x2c-QZVPPall with added diffuse functions. Hf to Hg instead have cc-pwCVTZ-PP and cc-pwCVQZ-PP, with core potentials. The valence is correlated, with any shells just under it, and the rest is frozen. It isn't extrapolated to a complete basis.", "thermal_terms": "An ideal gas at 1 bar, of rigid rotors with PBE0-D3(BJ)'s unscaled harmonic vibrations. The entropy of modes under about 100 cm⁻¹ is damped by Grimme's formula. Only one conformer counts, so entropies and free energies of floppy molecules are rough. All the methods share these terms, and the spin–orbit shift.", "charges_and_bond_orders": "Intrinsic charges and spin populations come from the DFT code's own form of intrinsic atomic orbitals, and bond orders are Wiberg–Mayer indices in similar orbitals.", "spin_orbit_coupling": "Its shift is that of self-consistent two-component PBE0, in a triple-zeta basis with spin–orbit core potentials on heavy atoms. A light degenerate radical has its first-order lowering instead, and a free F, Cl or Br atom has its hydride's shift plus that lowering (an atom's from the DFT code's built-in PBE atom)."}, "check_against_measurements": "This kind of step is unchecked, as the check had no such case. On 16 measured enthalpies of reductive elimination (of H2, CH4, SiH4 or a halogen, mostly from groups 13 and 14), ωB97M-V is off by a mean of 11 kJ/mol (3.7%), and passes the marks that were set beforehand.", "check_of_the_search": "Of 139 random reactions that were searched again, with 2.5 times the effort and other random starts, 0 of 263 species and 2 of 32 saddles came out over 4 kJ/mol lower. The largest fall in a barrier was 41 kJ/mol (13%). The reaction enthalpies moved by a mean of 0.1 kJ/mol (0.04%). That leaves out 1 whose repeat hadn't ended.", "products_less_reactants": {"enthalpy_at_298_K_kJ_per_mol": {"ωB97M-V": 22.9, "PBE0-D3(BJ)": 30.3, "r²SCAN-D4": 29.3, "ωB97M(2)": 22.8, "CCSD(T)": 18.5}, "agreement": "The 5 values agree on its sign. They span 12 kJ/mol, or 52% of ωB97M-V's.", "its_parts_kJ_per_mol": {"ωB97M-V electronic energy": 41.6, "spin–orbit shift": 1.2, "PBE0-D3(BJ) zero-point energy": -24.8, "heating to 298 K": 4.9}, "PBE0-D3(BJ)_entropy_at_298_K_J_per_mol_K": 137, "ωB97M-V_Gibbs_energy_at_1_bar_kJ_per_mol": {"298 K": -18, "500 K": -46, "700 K": -73}, "D3(BJ)_dispersion's_part_of_PBE0's_value_kJ_per_mol": 5.6}, "barrier": {"path": "One step, in the reactant's spin, in which a hydrogen moves from the ligand's β carbon to the centre, through a four-membered ring. No other mechanism was searched, and one may be faster.", "no_result": "The learned potential OrbMol-v2 found a saddle point, but neither PBE0-D3(BJ) nor ωB97M-V gave one from it that joins these reactants and products. That doesn't show that there is none."}, "species": [{"species": "TeH(OMe)", "name": "hydrido(methoxo)tellurium", "formula": "CH4OTe", "spin": "singlet", "starts_relaxed": {"by the learned potential": 32, "by DFT, until clearly higher": 3}, "in_PBE0-D3(BJ)": {"bonds_to_the_centre": [{"ligand": "H", "count": 1, "distances_Å": {"Te–H": 1.669}, "bond_order": 0.96, "relaxed_force_constant_N_per_m": 258, "ligand's_intrinsic_charge_e": -0.04}, {"ligand": "OMe", "count": 1, "distances_Å": {"Te–O": 1.957}, "bond_order": 0.82, "relaxed_force_constant_N_per_m": 317, "ligand's_intrinsic_charge_e": -0.41}], "angles_degrees": {"H–Te–O": [95]}, "centre's_charge_e": {"intrinsic": 0.45, "Bader": 0.79}, "dipole_moment_D": 1.19, "highest_filled_level_eV": -6.37, "orbital_gap_eV": 4.61, "zero_point_energy_kJ_per_mol": 126.1, "entropy_at_298_K_J_per_mol_K": 310, "strongest_harmonic_infrared_bands_[cm⁻¹,km/mol]": [[571, 41], [1083, 123], [2099, 65], [3010, 58], [3077, 33]], "atoms_Å": "Te 0.000 0.000 0.000; H -0.579 1.565 -0.036; C 1.414 0.520 -2.459; O 0.276 -0.131 -1.933; H 1.335 1.609 -2.368; H 1.460 0.260 -3.519; H 2.338 0.195 -1.972"}}, {"species": "TeH2", "name": "tellurium dihydride", "formula": "H2Te", "spin": "singlet", "starts_relaxed": {"by the learned potential": 8, "by DFT, until clearly higher": 3}, "in_PBE0-D3(BJ)": {"bonds_to_the_centre": [{"ligand": "H", "count": 2, "distances_Å": {"Te–H": 1.656}, "bond_order": 1.0, "relaxed_force_constant_N_per_m": 276, "ligand's_intrinsic_charge_e": -0.01}], "angles_degrees": {"H–Te–H": [90]}, "centre's_charge_e": {"intrinsic": 0.01, "Bader": 0.42}, "dipole_moment_D": 0.21, "highest_filled_level_eV": -6.61, "orbital_gap_eV": 5.82, "zero_point_energy_kJ_per_mol": 31.2, "entropy_at_298_K_J_per_mol_K": 228, "strongest_harmonic_infrared_bands_[cm⁻¹,km/mol]": [[885, 11], [2166, 65]], "atoms_Å": "Te 0.000 0.000 0.000; H -1.625 -0.121 -0.298; H 0.257 -1.462 -0.734"}}, {"species": "HCHO", "name": "formaldehyde", "formula": "CH2O", "smiles": "C=O", "spin": "singlet"}], "run_times": ["search over shapes, conformers and spins, with the learned potential OrbMol-v2, 3 runs (3 to 7 atoms): 12 to 28 s each on 4 vCPUs (AMD EPYC, Intel Xeon).", "PBE0-D3(BJ) relaxations and vibrations, in the DFT code, 3 runs (3 to 7 atoms): 8 to 140 s each on 4 vCPUs (AMD EPYC).", "single points in four functionals, with PBE0's charges and bond orders, in the DFT code, 3 runs (3 to 7 atoms): 11 to 83 s each on 4 vCPUs (AMD EPYC).", "PBE0 single points without and with spin–orbit coupling, in the DFT code, 3 runs (3 to 7 atoms): 3 to 9 s each on 4 vCPUs (AMD EPYC).", "CCSD(T) in a triple-zeta basis, and MP2 in a quadruple-zeta one, in the DFT code (7 atoms): 24 s on 8 vCPUs (AMD EPYC).", "CCSD(T) in a triple-zeta basis, and MP2 in a quadruple-zeta one, in the DFT code, 2 runs (3 to 4 atoms): 4 s each on 4 vCPUs (AMD EPYC).", "search for the saddle point, with the learned potential OrbMol-v2 (7 atoms): 76 s on 4 vCPUs (AMD EPYC).", "PBE0-D3(BJ) saddle search and vibrations, in the DFT code (7 atoms): 526 s on 4 vCPUs (AMD EPYC).", "ωB97M-V saddle search, relaxations and vibrations, in the DFT code (7 atoms): 767 s on 4 vCPUs (AMD EPYC)."]}